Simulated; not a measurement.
{"formula": "C6H8CoO4", "space_group": "C2/c", "property": "vacancy", "of": {"defect": "C vacancy", "site": ["C", "8f", 0.1447, 0.3578, 0.0572], "charge": 0}, "method": {"name": "r²SCAN+rVV10 supercell, relaxed in a fixed cell", "program": "dft", "known_error": "In 25 pure metals the vacancy's energy was 0.3 eV from the measured one on average and up to 1.1 eV off, and five vacancies other than O's in compounds with a gap were 0.2 to 1.1 eV too low; no alloy or metallic compound was checked, and of magnetic compounds only two oxides, whose O vacancies were 0.3 and 0.9 eV too high."}, "notes": ["It is in a ferromagnetic supercell of 114 atoms that repeats every 10.9 Å.", "Only the neutral defect was calculated, though in a crystal with a gap a charged one may cost less.", "An element's sites are numbered in the order in which the structure lists them.", "The remaining notes are on the crystal's structure and ground state.", "Without a U, the gap in r²SCAN+rVV10 of a compound with moments on an open d shell can be several times too narrow.", "r²SCAN+rVV10 can choose the wrong magnetic order, or give one to a crystal that really has none."], "caution": "Some of these results are doubtful; see the notes after them.", "structure": {"cell": {"a": 13.325, "b": 11.47, "c": 4.673, "beta": 109.17}, "sites": [["Co", "4e", 0, 0.0685, 0.25], ["H", "8f", 0.0775, 0.3452, 0.1387], ["H", "8f", 0.1156, 0.395, 0.8295], ["H", "8f", 0.1992, 0.4202, 0.2073], ["H", "8f", 0.2287, 0.2047, 0.2817], ["C", "8f", 0.1258, 0.1562, 0.8491], ["C", "8f", 0.1447, 0.3578, 0.0572], ["C", "8f", 0.2018, 0.2422, 0.0545], ["O", "8f", 0.099, 0.0672, 0.9729], ["O", "8f", 0.0936, 0.1755, 0.5695]], "relaxed_in": "r²SCAN+rVV10", "starting_structure": "a measured one from the Crystallography Open Database"}, "values": {"formation_energy_with_its_atom_put_in_its_element_eV": 0.71, "the_same_with_no_atom_moved_eV": 9.21, "element_as": "graphite (space group P6_3/mmc)", "change_of_net_moment_muB": 0.0}, "ground_state": {"method": "r²SCAN+rVV10", "program": "dft", "energy_above_hull_meV_per_atom": 110, "magnetic_order": "ferromagnetic", "kind_of_order_is_decided_in_this_method": false}, "notes_on_the_results": {"notes": ["Of the sites that DFT relaxed, the cheapest is C2.", "Relaxing moves the nearest atoms: 3 H by between 0.47 Å inwards and 0.77 Å outwards. That counts only the distance from the site, and the whole move is up to 2.30 Å. The distances that shorten by 0.4 Å or more, to under 3.6 Å, are 1 C–H from 2.17 to 1.09 Å, 1 H–H from 1.77 to 0.74 Å, 1 C–H from 2.74 to 2.11 Å, 1 C–H from 3.49 to 2.17 Å, 1 C–H from 3.94 to 2.67 Å, 1 H–H from 2.49 to 1.76 Å and 31 more, which may include new bonds.", "The crystal's gap in r²SCAN+rVV10 is 1.39 eV, and the vacancy leaves no level deep in it, and no free electrons or holes. Its filled levels lie in the valence band or near it, so any electrons that it frees lie that low, which doesn't rule out a deep donor.", "A learned potential (PET-OMat) gave DFT its first guess. It also pushed the atoms around this vacancy to look for other minima, and the lowest that it reached in that way led DFT to the same energy as another starting structure. Also relaxed: C2 from the undistorted crystal, 4.08 eV higher (its largest move is H's 1.26 Å and its shortest new contact is H–H at 0.75 Å). Further sites were relaxed only with that potential, which puts C3 and C1 higher, though it can misrank them.", "The crystal lies above a mixture that has elemental C, so C's chemical potential in it may be above the element's, which would raise the energy by as much.", "The remaining notes are on the crystal's structure and ground state.", "The magnetic order is undecided, since the lowest states are too close to rank with confidence."]}, "run_times": {"this_property": ["The learned potential PET-OMat, relaxations of a supercell with a vacancy (113 atoms, 3 defect positions): 9.2 min on 16 vCPUs (AMD EPYC).", "r²SCAN+rVV10 relaxation in a fixed cell, 4 runs (9 k-points, spin-polarised): from 74 s (114 atoms, 7 steps) to 3.8 min (113 atoms, 24 steps) on 16 vCPUs, summing to 8.9 min.", "r²SCAN+rVV10 single point, 4 runs (spin-polarised): from 10 s (38 atoms, 27 k-points) to 78 s (113 atoms, 16 k-points) on 16 vCPUs (AMD EPYC), summing to 2.6 min.", "Together these used 5.5 vCPU-hours.", "Its runs, timed or not, include those on the perfect crystal, but not any shared ones behind its element's energy."]}}